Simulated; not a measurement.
{"formula": "SrNiGa", "space_group": "C2/m", "property": "orbital make-up of the electronic states", "method": {"name": "r²SCAN, with Löwdin's projections of the states", "program": "our DFT code", "known_error": "In our tests on 61 crystals, our DFT code and VASP agreed within 0.05 eV on a centre and 1 point on a share nine times in ten, but another choice of orbitals often changes a share by 10 to 60% of itself, and typically moves a centre by 0.1 eV, or by 0.3 for an early metal's d and 0.7 for a metal's p."}, "notes": ["Our DFT code projects the states on free atoms' orbitals, made orthogonal by Löwdin's method, and our own script averages over energy, so counts and shares are approximate.", "A shell's centre is the mean energy of the middle 80% of its filled states, over all its element's atoms, and its marks are the means around their 10% and 90% points. Its count includes its share of the bonds, so a formally empty shell has one too.", "Energies are from the Fermi level, and states are counted down to −12 eV, or −17 for Ga 4s and Ga 4p. A shell may have gaps between its marks, so its centre is a mean and needn't be a level. Weight in a distant band can pull a mark far out, and the centre too.", "Densities of states are of both spins, and are converged to about 5%, except beside narrow peaks and in dips. Those at the Fermi level are averaged over about 0.1 eV, so beside a steep edge they take in its tail.", "The rest of the states lies in shells that aren't named, such as most elements' outer s, or in no orbital, as between the atoms. Most metals' empty p shells aren't projected on, so their neighbours' counts and shares take in part of that weight.", "The empty d shell of Sr is projected on for the shares, and not for the counts.", "The d shell of Sr is wide enough to take in part of the neighbours' states, so its weight at the Fermi level can be too high."], "caution": "The crystal's structure or ground state is in some doubt; see the notes after the results.", "values": {"filled_shells": {"Ni 3d": {"electrons_per_atom": 9.0, "centre_eV": -1.71, "lower_mark_eV": -2.5, "upper_mark_eV": -0.8}, "Ga 4s": {"electrons_per_atom": 1.5, "centre_eV": -6.17, "lower_mark_eV": -8.5, "upper_mark_eV": -2.0}, "Ga 4p": {"electrons_per_atom": 2.6, "centre_eV": -2.42, "lower_mark_eV": -5.7, "upper_mark_eV": -0.4}}, "states_at_the_fermi_level_per_eV_per_atom": 0.62, "mean_states_per_eV_per_atom_in_ranges_from_the_fermi_level": {"−1.5 to 0 eV": 1.04, "−0.3 to 0 eV": 0.61, "0 to 0.3 eV": 0.62, "0 to 1.5 eV": 0.57}, "shares_at_the_fermi_level_percent": {"Ni 3d": 32, "Ga 4p": 32, "Sr 4d": 23, "Ga 4s": 3, "the rest": 11}, "states_at_the_fermi_level_per_eV_per_atom_of_its_element": {"Sr 4d": 0.42, "Ni 3d": 0.59, "Ga 4s": 0.049, "Ga 4p": 0.58}}, "structure": {"cell": {"a": 11.529, "b": 4.047, "c": 7.258, "beta": 129.92}, "sites": [["Sr", "4i", 0.0676, 0, 0.3019], ["Ni", "4i", 0.3686, 0, 0.3085], ["Ga", "4i", 0.2781, 0, 0.8936]], "relaxed_in": "r²SCAN", "starting_structure": "a calculated one from the Alexandria database"}, "ground_state": {"method": "r²SCAN", "program": "our DFT code", "energy_above_hull_meV_per_atom": 96, "magnetic_order": "none"}, "notes_on_the_results": {"notes": ["Within 1.5 eV of the Fermi level the density of states, per eV and atom and averaged over about 0.1 eV, is highest (2.64) at the lower end of that range. Within 1.5 eV of the Fermi level it is lowest (0.42) at +1.30 eV.", "The remaining notes are on the crystal's structure and ground state.", "Another structure of this formula, one from Alexandria in space group P4/nmm, lies 60 meV per atom below the crystal."]}, "run_times": {"this_property": ["Our DFT code, r²SCAN single point with density of states, 2 runs (6 atoms, 10×10×10 k-mesh, 19×19×19 k-mesh for the density of states): 36 s to 1.8 min each on 16 vCPUs.", "Of these, the runs added for the analysis of the shells (methods run: r²SCAN) used 9.6 vCPU-minutes.", "Of these, the runs added for the analysis of the Fermi level (methods run: r²SCAN) used 28 vCPU-minutes.", "A calculation may also rest on runs that weren't added for it."]}}